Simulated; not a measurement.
{"material": "Ag₃Sn on Ge(001)", "family": "metallic compounds on silicon and germanium", "design": {"semiconductor": "Ge", "face": "(001)", "contact": "Ag3Sn"}, "name": "Ag₃Sn on Ge(001)", "semiconductor": "Ge", "semiconductor_face": "(001)", "contact": "Ag3Sn", "contact_structure": "relaxed from COD 9011118", "contact_space_group": "Pmmn", "spin": "none, so any magnetic order is left out", "terminating_element": null, "segregated_element": null, "method": "Periodic cells of alternating semiconductor and contact, each with two interfaces and its own orientation of the contact, which takes the strain. The learned potential PET-MAD chose each cell's endings and arrangement. Our DFT code then relaxed all but the semiconductor's middle in r²SCAN (PAW, 480 eV). A barrier joins r²SCAN's Fermi level to the bulk's HSE06 band edges through the electrostatic potential in that middle, with spin–orbit coupling in the valence edge. It and the interface energy are means of the cell's two interfaces. The interface energy is against the bulk semiconductor and the strained contact, whose strain energy is the learned potential's, at the chemical potentials given, which are in the middle of any range that is left free, and against the pure element for any added atoms. That with no reservoir has each cell at the potentials that favour it least, of those that the two crystals allow. A relaxation has settled once its forces are under 0.12 eV/Å and the next step promises under 0.03 eV, or once they are under 0.35 eV/Å and two steps have gained under 0.03 eV.", "check_against_measurements": {"summary": "This method failed its comparison with measurements on such contacts. Against published barriers of 12 compound contacts on Si and Ge, half of them sputtered nitrides and most with one reading, it was 0.30 eV off (root mean square). The difference between two contacts was 0.36 eV off, which is worse than the 0.26 eV of predicting none, and had the right sign in only 7 of 18 pairs that differ by 0.2 eV or more. Three of the nitrides, including the worst miss, had an amorphous layer at the interface, which the calculation lacks, but it fails without them too. SiGe and interface energies are unchecked. So these values are this method's, and aren't known to be a real contact's.", "properties": {}}, "known_limit": "In the comparison with measurements, six of the seven contacts on Ge whose electron barriers were calculated under 0.35 eV measure 0.49 to 0.60 eV. So a low calculated electron barrier on Ge, or a high one for holes, is probably not a real contact's.", "notes": ["every interface is clean and at 0 K; the search lets the outer 3 to 4 Å of each crystal mix, which for a reactive metal can take up most or all of the contact, as that may be only 11 Å thick", "the search is short and can miss the lowest arrangement, and the barriers have no image lowering or band bending", "the k-mesh is shifted to leave out the zone's centre, so states at a band's very edge aren't sampled; a negative barrier means that the Fermi level lies in the band, and its size is rough", "VASP supplied the band edges' small steps from the k-mesh to the true extrema, and the spin–orbit shift"], "caution": "Some of these results are doubtful; see the notes after them.", "electron_barrier_eV": 0.66, "hole_barrier_eV": -0.01, "hse06_band_gap_eV": 0.65, "interface_energy_J_per_m2": 0.71, "interface_energy_with_no_reservoir_J_per_m2": 0.72, "values_are": "means over the cells", "cells_without_a_result": 0, "barrier_standard_error_eV": 0.1, "barrier_standard_error_is": "from the 0.14 eV by which such a contact's cells usually scatter", "chemical_potentials_against_the_elements_eV": {"Ge": 0.0, "Ag": -0.01, "Sn": -0.03}, "cells": [{"contact_face": "(011)", "contact_strains_percent": [1.9, -3.5], "area_angstrom2": 112.7, "formula": "Ag54Ge123Sn25", "electron_barrier_eV": 0.66, "hole_barrier_eV": -0.01, "interface_energy_J_per_m2": 0.68, "k_mesh": [4, 2, 1], "largest_force_eV_per_angstrom": 0.029, "relaxation_settled": true, "thickest_mixed_layer_angstrom": 0.0, "contact_atoms": 79, "contact_atoms_over_3.6_angstrom_from_the_semiconductors": 57, "structure_from_the_learned_potential": {"lattice_angstrom": [[4.013, 8.027, 0.0], [-12.04, 4.013, 0.0], [-3.243, -2.328, 39.665]], "species": ["Ag", "Ag", "Ag", "Ag", "Ag", "Ag", "Ag", "Ag", "Ag", "Ag", "Ag", "Ag", "Ag", "Ag", "Sn", "Sn", "Sn", "Sn", "Ag", "Sn", "Sn", "Ge", "Ge", "Ge", "Ge", "Ge", "Ge", "Ge", "Ge", "Ge", "Ge", "Ge", "Ge", "Ge", "Ge", "Ge", "Ge", "Ge", "Ge", "Ge", "Ge", "Ge", "Ge", "Ge", "Ge", "Ge", "Ge", "Ge", "Ge", "Ge", "Ge", "Ge", "Ge", "Ge", "Ge", "Ge", "Ge", "Ge", "Ge", "Ge", "Ge", "Ge", "Ge", "Ge", "Ge", "Ge", "Ge", "Ge", "Ge", "Ge", "Ge", "Ge", "Ge", "Ge", "Ge", "Ge", "Ge", "Ge", "Ge", "Ge", "Ge", "Ge", "Ge", "Ge", "Ge", "Ge", "Ge", "Ge", "Ge", "Ge", "Ge", "Ge", "Ge", "Ge", "Ge", "Ge", "Ge", "Ge", "Ge", "Ge", "Ge", "Ge", "Ge", "Ge", "Ge", "Ge", "Ge", "Ge", "Ge", "Ge", "Ge", "Ge", "Ge", "Ge", "Ge", "Ge", "Ge", "Ge", "Ge", "Ge", "Ge", "Ge", "Ge", "Ge", "Ge", "Ge", "Ge", "Ge", "Ge", "Ge", "Ge", "Ge", "Ge", "Ge", "Ge", "Ge", "Ge", "Ge", "Ge", "Ge", "Ge", "Ge", "Ge", "Sn", "Ge", "Sn", "Sn", "Sn", "Sn", "Sn", "Sn", "Ag", "Ag", "Ag", "Ag", "Ag", "Ag", "Ag", "Ag", "Ag", "Ag", "Ag", "Ag", "Ag", "Ag", "Ag", "Ag", "Ag", "Ag", "Sn", "Sn", "Sn", "Sn", "Sn", "Sn", "Ag", "Ag", "Ag", "Ag", "Ag", "Ag", "Ag", "Ag", "Ag", "Ag", "Ag", "Ag", "Ag", "Ag", "Ag", "Ag", "Ag", "Ag", "Sn", "Sn", "Sn", "Sn", "Sn", "Sn", "Ag", "Ag", "Ag"], "cartesian_positions_angstrom": [[-6.283, 7.811, -17.328], [-3.544, 3.68, -17.246], [3.074, 7.749, -17.193], [-6.148, 10.698, -16.848], [-0.831, 2.579, -16.683], [-3.695, 6.528, -16.684], [0.722, 6.177, -16.193], [-8.504, 6.358, -16.269], [-5.864, 2.2, -16.213], [-3.258, 1.152, -15.953], [-8.417, 9.237, -15.786], [-4.347, 9.08, -15.432], [-10.968, 4.946, -15.26], [-1.731, 4.924, -15.194], [-7.927, 3.905, -15.129], [-4.881, 4.527, -14.935], [1.21, 3.727, -14.738], [-1.721, 7.738, -14.662], [-6.1, 7.049, -14.601], [2.552, 7.61, -14.384], [-8.207, 8.042, -13.159], [-4.095, 7.972, -13.026], [0.281, 8.016, -12.88], [-3.281, 4.053, -12.799], [-0.603, 4.062, -12.709], [-11.403, 4.092, -12.656], [-8.799, 3.957, -12.644], [-3.892, 2.025, -11.475], [-3.912, 6.046, -11.46], [-4.097, 9.923, -11.458], [-8.136, 6.002, -11.436], [-7.963, 10.047, -11.388], [-0.006, 6.064, -11.372], [-0.015, 2.06, -11.32], [-6.008, 2.036, -10.108], [-6.019, 5.98, -10.1], [2.034, 6.031, -9.98], [-1.991, 6.124, -9.92], [-6.007, 9.941, -9.904], [-2.009, 1.966, -9.897], [-10.044, 6.1, -9.894], [-6.016, 4.011, -8.616], [-1.998, 4.048, -8.552], [-10.037, 4.004, -8.552], [-6.021, 7.93, -8.54], [-1.994, 8.123, -8.54], [2.006, 7.999, -8.494], [2.022, 4.069, -8.485], [-8.015, 4.008, -7.144], [-4.019, 4.024, -7.142], [-4.009, 8.03, -7.12], [4.027, 8.017, -7.097], [-0.007, 4.036, -7.098], [-0.007, 8.049, -7.091], [-8.007, 8.01, -7.087], [0.001, 2.012, -5.685], [-0.009, 6.036, -5.674], [-8.026, 6.0, -5.683], [-8.017, 10.026, -5.674], [-4.011, 2.031, -5.684], [-4.01, 6.022, -5.693], [-4.017, 10.037, -5.693], [-6.02, 10.033, -4.257], [-10.033, 6.02, -4.257], [-6.02, 2.007, -4.257], [-6.02, 6.02, -4.257], [2.007, 6.02, -4.257], [-2.007, 2.007, -4.257], [-2.007, 6.02, -4.257], [-10.033, 4.013, -2.838], [-10.033, 8.027, -2.838], [-6.02, 4.013, -2.838], [-6.02, 8.027, -2.838], [2.007, 8.027, -2.838], [-2.007, 4.013, -2.838], [-2.007, 8.027, -2.838], [-4.013, 8.027, -1.419], [-8.027, 4.013, -1.419], [0.0, 8.027, -1.419], [-4.013, 4.013, -1.419], [-8.027, 8.027, -1.419], [0.0, 0.0, -1.419], [0.0, 4.013, -1.419], [-4.013, 10.033, 0.0], [-8.027, 6.02, 0.0], [-4.013, 2.007, 0.0], [-4.013, 6.02, 0.0], [-8.027, 10.033, 0.0], [0.0, 2.007, 0.0], [0.0, 6.02, 0.0], [-2.007, 6.02, 1.419], [-6.02, 2.007, 1.419], [2.007, 6.02, 1.419], [-2.007, 2.007, 1.419], [-6.02, 6.02, 1.419], [-6.02, 10.033, 1.419], [-10.033, 6.02, 1.419], [-2.007, 8.027, 2.838], [-6.02, 4.013, 2.838], [2.007, 8.027, 2.838], [-2.007, 4.013, 2.838], [-6.02, 8.027, 2.838], [-10.033, 4.013, 2.838], [-10.033, 8.027, 2.838], [0.0, 4.013, 4.257], [0.0, 8.027, 4.257], [-8.027, 8.027, 4.257], [0.0, 0.0, 4.257], [-4.013, 4.013, 4.257], [-4.013, 8.027, 4.257], [-8.027, 4.013, 4.257], [0.019, 6.018, 5.683], [-3.99, 1.996, 5.676], [-8.046, 10.037, 5.683], [-0.006, 2.002, 5.708], [-4.01, 6.022, 5.676], [-4.03, 10.041, 5.662], [-8.053, 6.021, 5.704], [-2.01, 9.982, 7.04], [-6.036, 10.137, 7.083], [-6.02, 6.04, 7.093], [-1.992, 6.018, 7.088], [-2.01, 1.973, 7.151], [2.005, 5.954, 7.144], [-10.058, 6.02, 7.18], [-5.991, 3.951, 8.424], [-6.05, 8.131, 8.44], [-1.966, 4.031, 8.534], [-2.038, 8.016, 8.523], [2.007, 7.95, 8.563], [-10.063, 4.037, 8.659], [1.961, 3.979, 8.671], [-4.013, 4.057, 9.876], [-4.09, 8.087, 9.912], [-0.039, 7.957, 9.939], [-7.913, 3.984, 9.929], [-7.969, 8.038, 9.971], [3.942, 7.993, 10.117], [-0.083, 3.957, 10.141], [-4.68, 6.032, 11.184], [-7.275, 6.006, 11.196], [-3.785, 10.041, 11.408], [-0.379, 6.033, 11.441], [-3.504, 1.999, 11.487], [-8.189, 9.952, 11.514], [-0.343, 1.934, 11.95], [-5.894, 10.52, 12.944], [-2.688, 6.333, 12.987], [1.57, 6.242, 13.264], [-5.755, 2.25, 13.256], [-8.222, 6.173, 13.643], [-5.363, 5.033, 13.825], [-2.342, 1.019, 13.834], [-7.964, 8.941, 14.042], [-10.712, 4.9, 14.128], [-3.829, 8.712, 14.456], [-1.017, 4.762, 14.566], [1.584, 3.702, 14.694], [-0.986, 7.853, 14.769], [-7.755, 3.665, 14.881], [-3.454, 3.344, 15.232], [-6.134, 7.308, 15.42], [3.258, 7.347, 15.453], [-3.361, 6.183, 15.785], [-6.019, 10.233, 15.792], [-0.642, 2.236, 15.78], [0.822, 5.994, 16.408], [-1.867, 10.012, 16.441], [-8.574, 5.936, 16.544], [0.923, 8.888, 16.753], [-5.748, 4.805, 16.858], [-8.475, 8.812, 16.911], [-1.589, 4.494, 17.457], [-4.227, 8.486, 17.44], [-10.943, 4.508, 17.374], [-1.453, 7.39, 17.714], [-8.16, 3.35, 17.826], [1.177, 3.39, 17.752], [2.685, 7.12, 18.454], [-3.969, 3.069, 18.474], [-6.629, 7.087, 18.478], [-3.866, 5.936, 18.889], [-6.54, 9.973, 18.791], [-1.205, 1.956, 18.854], [0.327, 5.668, 19.388], [-2.327, 9.664, 19.397], [-9.036, 5.669, 19.396], [0.453, 8.537, 19.75], [-6.238, 4.485, 19.823], [-8.945, 8.533, 19.785], [-2.08, 4.234, 20.522], [-4.706, 8.241, 20.486], [-11.433, 4.269, 20.409], [-1.936, 7.11, 20.779], [-8.648, 3.107, 20.848], [0.681, 3.136, 20.846], [-4.425, 2.746, 21.438], [-7.074, 6.793, 21.37], [2.236, 6.841, 21.402], [-4.406, 5.584, 21.886], [-7.013, 9.706, 21.641], [-1.651, 1.636, 21.838]]}, "structure_relaxed_in_r2scan": {"lattice_angstrom": [[4.013, 8.027, 0.0], [-12.04, 4.013, 0.0], [-3.219, -2.319, 39.625]], "species": ["Ag", "Ag", "Ag", "Ag", "Ag", "Ag", "Ag", "Ag", "Ag", "Ag", "Ag", "Ag", "Ag", "Ag", "Sn", "Sn", "Sn", "Sn", "Ag", "Sn", "Sn", "Ge", "Ge", "Ge", "Ge", "Ge", "Ge", "Ge", "Ge", "Ge", "Ge", "Ge", "Ge", "Ge", "Ge", "Ge", "Ge", "Ge", "Ge", "Ge", "Ge", "Ge", "Ge", "Ge", "Ge", "Ge", "Ge", "Ge", "Ge", "Ge", "Ge", "Ge", "Ge", "Ge", "Ge", "Ge", "Ge", "Ge", "Ge", "Ge", "Ge", "Ge", "Ge", "Ge", "Ge", "Ge", "Ge", "Ge", "Ge", "Ge", "Ge", "Ge", "Ge", "Ge", "Ge", "Ge", "Ge", "Ge", "Ge", "Ge", "Ge", "Ge", "Ge", "Ge", "Ge", "Ge", "Ge", "Ge", "Ge", "Ge", "Ge", "Ge", "Ge", "Ge", "Ge", "Ge", "Ge", "Ge", "Ge", "Ge", "Ge", "Ge", "Ge", "Ge", "Ge", "Ge", "Ge", "Ge", "Ge", "Ge", "Ge", "Ge", "Ge", "Ge", "Ge", "Ge", "Ge", "Ge", "Ge", "Ge", "Ge", "Ge", "Ge", "Ge", "Ge", "Ge", "Ge", "Ge", "Ge", "Ge", "Ge", "Ge", "Ge", "Ge", "Ge", "Ge", "Ge", "Ge", "Ge", "Ge", "Ge", "Ge", "Ge", "Sn", "Ge", "Sn", "Sn", "Sn", "Sn", "Sn", "Sn", "Ag", "Ag", "Ag", "Ag", "Ag", "Ag", "Ag", "Ag", "Ag", "Ag", "Ag", "Ag", "Ag", "Ag", "Ag", "Ag", "Ag", "Ag", "Sn", "Sn", "Sn", "Sn", "Sn", "Sn", "Ag", "Ag", "Ag", "Ag", "Ag", "Ag", "Ag", "Ag", "Ag", "Ag", "Ag", "Ag", "Ag", "Ag", "Ag", "Ag", "Ag", "Ag", "Sn", "Sn", "Sn", "Sn", "Sn", "Sn", "Ag", "Ag", "Ag"], "cartesian_positions_angstrom": [[-6.289, 7.818, -17.289], [-3.557, 3.662, -17.246], [3.069, 7.757, -17.164], [-6.184, 10.691, -16.831], [-0.848, 2.576, -16.672], [-3.727, 6.537, -16.692], [0.744, 6.17, -16.174], [-8.5, 6.378, -16.234], [-5.861, 2.222, -16.184], [-3.26, 1.161, -15.946], [-8.454, 9.23, -15.786], [-4.353, 9.099, -15.391], [-10.95, 4.953, -15.25], [-1.728, 4.951, -15.202], [-7.902, 3.948, -15.091], [-4.822, 4.52, -14.91], [1.174, 3.722, -14.69], [-1.73, 7.754, -14.634], [-6.094, 7.035, -14.568], [2.565, 7.637, -14.371], [-8.229, 8.044, -13.149], [-4.114, 7.96, -12.972], [0.274, 8.005, -12.839], [-3.279, 4.043, -12.737], [-0.639, 4.041, -12.666], [-11.397, 4.087, -12.62], [-8.802, 3.936, -12.612], [-3.901, 2.015, -11.438], [-3.902, 6.037, -11.415], [-4.087, 9.916, -11.425], [-8.131, 5.992, -11.43], [-7.974, 10.046, -11.376], [-0.009, 6.043, -11.35], [-0.017, 2.051, -11.299], [-6.008, 2.034, -10.074], [-6.018, 5.978, -10.075], [2.032, 6.017, -9.963], [-1.986, 6.118, -9.89], [-6.014, 9.933, -9.897], [-2.008, 1.955, -9.88], [-10.043, 6.102, -9.888], [-6.017, 4.008, -8.595], [-1.993, 4.037, -8.542], [-10.04, 4.003, -8.559], [-6.024, 7.934, -8.529], [-1.992, 8.114, -8.522], [2.002, 7.989, -8.485], [2.028, 4.059, -8.471], [-8.023, 4.007, -7.141], [-4.015, 4.024, -7.135], [-4.011, 8.028, -7.112], [4.029, 8.013, -7.098], [-0.005, 4.031, -7.091], [-0.004, 8.047, -7.08], [-8.005, 8.009, -7.077], [0.002, 2.008, -5.684], [-0.01, 6.032, -5.67], [-8.026, 5.998, -5.68], [-8.015, 10.027, -5.673], [-4.011, 2.03, -5.68], [-4.008, 6.02, -5.69], [-4.019, 10.037, -5.692], [-6.02, 10.033, -4.257], [-10.033, 6.02, -4.257], [-6.02, 2.007, -4.257], [-6.02, 6.02, -4.257], [2.007, 6.02, -4.257], [-2.007, 2.007, -4.257], [-2.007, 6.02, -4.257], [-10.033, 4.013, -2.838], [-10.033, 8.027, -2.838], [-6.02, 4.013, -2.838], [-6.02, 8.027, -2.838], [2.007, 8.027, -2.838], [-2.007, 4.013, -2.838], [-2.007, 8.027, -2.838], [-4.013, 8.027, -1.419], [-8.027, 4.013, -1.419], [0.0, 8.027, -1.419], [-4.013, 4.013, -1.419], [-8.027, 8.027, -1.419], [0.0, 0.0, -1.419], [0.0, 4.013, -1.419], [-4.013, 10.033, 0.0], [-8.027, 6.02, 0.0], [-4.013, 2.007, 0.0], [-4.013, 6.02, 0.0], [-8.027, 10.033, 0.0], [0.0, 2.007, 0.0], [0.0, 6.02, 0.0], [-2.007, 6.02, 1.419], [-6.02, 2.007, 1.419], [2.007, 6.02, 1.419], [-2.007, 2.007, 1.419], [-6.02, 6.02, 1.419], [-6.02, 10.033, 1.419], [-10.033, 6.02, 1.419], [-2.007, 8.027, 2.838], [-6.02, 4.013, 2.838], [2.007, 8.027, 2.838], [-2.007, 4.013, 2.838], [-6.02, 8.027, 2.838], [-10.033, 4.013, 2.838], [-10.033, 8.027, 2.838], [0.0, 4.013, 4.257], [0.0, 8.027, 4.257], [-8.027, 8.027, 4.257], [0.0, 0.0, 4.257], [-4.013, 4.013, 4.257], [-4.013, 8.027, 4.257], [-8.027, 4.013, 4.257], [0.017, 6.018, 5.679], [-3.997, 1.996, 5.671], [-8.045, 10.035, 5.681], [-0.012, 2.001, 5.701], [-4.011, 6.022, 5.677], [-4.031, 10.042, 5.657], [-8.045, 6.021, 5.702], [-2.016, 9.988, 7.036], [-6.031, 10.127, 7.079], [-6.016, 6.039, 7.101], [-1.99, 6.018, 7.084], [-2.018, 1.978, 7.14], [2.005, 5.965, 7.138], [-10.059, 6.018, 7.158], [-5.99, 3.951, 8.426], [-6.047, 8.13, 8.439], [-1.975, 4.029, 8.519], [-2.035, 8.021, 8.51], [2.005, 7.961, 8.547], [-10.058, 4.038, 8.632], [1.959, 3.974, 8.637], [-4.012, 4.066, 9.874], [-4.08, 8.076, 9.894], [-0.038, 7.98, 9.927], [-7.925, 4.002, 9.919], [-7.98, 8.038, 9.945], [3.952, 8.004, 10.082], [-0.08, 3.957, 10.105], [-4.688, 6.043, 11.169], [-7.281, 6.024, 11.177], [-3.793, 10.038, 11.368], [-0.373, 6.037, 11.388], [-3.502, 2.014, 11.484], [-8.198, 9.964, 11.461], [-0.333, 1.94, 11.917], [-5.889, 10.522, 12.925], [-2.682, 6.34, 12.965], [1.564, 6.212, 13.242], [-5.793, 2.259, 13.218], [-8.192, 6.145, 13.642], [-5.338, 5.039, 13.85], [-2.321, 0.998, 13.818], [-7.972, 8.941, 13.996], [-10.705, 4.899, 14.137], [-3.812, 8.724, 14.489], [-1.025, 4.756, 14.574], [1.578, 3.692, 14.641], [-1.0, 7.85, 14.764], [-7.727, 3.658, 14.881], [-3.435, 3.329, 15.229], [-6.124, 7.329, 15.414], [3.276, 7.348, 15.452], [-3.343, 6.171, 15.766], [-6.032, 10.264, 15.758], [-0.652, 2.232, 15.775], [0.808, 5.994, 16.39], [-1.847, 10.019, 16.432], [-8.563, 5.961, 16.523], [0.918, 8.893, 16.721], [-5.709, 4.814, 16.859], [-8.484, 8.831, 16.883], [-1.598, 4.509, 17.503], [-4.249, 8.509, 17.445], [-10.931, 4.522, 17.386], [-1.467, 7.398, 17.686], [-8.155, 3.371, 17.784], [1.175, 3.405, 17.692], [2.66, 7.117, 18.438], [-3.969, 3.056, 18.483], [-6.645, 7.099, 18.473], [-3.87, 5.926, 18.886], [-6.565, 9.974, 18.762], [-1.205, 1.962, 18.836], [0.338, 5.668, 19.401], [-2.314, 9.675, 19.384], [-9.018, 5.677, 19.393], [0.456, 8.537, 19.741], [-6.222, 4.507, 19.819], [-8.935, 8.531, 19.778], [-2.074, 4.227, 20.562], [-4.699, 8.229, 20.476], [-11.419, 4.256, 20.423], [-1.935, 7.095, 20.727], [-8.645, 3.096, 20.775], [0.685, 3.124, 20.829], [-4.437, 2.757, 21.439], [-7.068, 6.799, 21.391], [2.25, 6.849, 21.39], [-4.4, 5.59, 21.914], [-6.989, 9.698, 21.651], [-1.648, 1.623, 21.816]]}}, {"contact_face": "(111)", "contact_strains_percent": [4.0, -6.0], "area_angstrom2": 96.6, "formula": "Ag43Ge109Sn18", "electron_barrier_eV": 0.66, "hole_barrier_eV": -0.01, "interface_energy_J_per_m2": 0.74, "k_mesh": [4, 2, 1], "largest_force_eV_per_angstrom": 0.063, "relaxation_settled": true, "thickest_mixed_layer_angstrom": 0.0, "contact_atoms": 61, "contact_atoms_over_3.6_angstrom_from_the_semiconductors": 43, "structure_from_the_learned_potential": {"lattice_angstrom": [[8.027, 0.0, 0.0], [0.0, 12.04, 0.0], [1.222, 0.001, 39.048]], "species": ["Sn", "Sn", "Ag", "Ag", "Ag", "Ag", "Ag", "Ag", "Ag", "Ag", "Sn", "Ag", "Ag", "Ag", "Sn", "Sn", "Sn", "Ge", "Ag", "Ge", "Ge", "Ge", "Ge", "Ge", "Ge", "Ge", "Ge", "Ge", "Ge", "Ge", "Ge", "Ge", "Ge", "Ge", "Ge", "Ge", "Ge", "Ge", "Ge", "Ge", "Ge", "Ge", "Ge", "Ge", "Ge", "Ge", "Ge", "Ge", "Ge", "Ge", "Ge", "Ge", "Ge", "Ge", "Ge", "Ge", "Ge", "Ge", "Ge", "Ge", "Ge", "Ge", "Ge", "Ge", "Ge", "Ge", "Ge", "Ge", "Ge", "Ge", "Ge", "Ge", "Ge", "Ge", "Ge", "Ge", "Ge", "Ge", "Ge", "Ge", "Ge", "Ge", "Ge", "Ge", "Ge", "Ge", "Ge", "Ge", "Ge", "Ge", "Ge", "Ge", "Ge", "Ge", "Ge", "Ge", "Ge", "Ge", "Ge", "Ge", "Ge", "Ge", "Ge", "Ge", "Ge", "Ge", "Ge", "Ge", "Ge", "Ge", "Ge", "Ge", "Ge", "Ge", "Ge", "Ge", "Ge", "Ge", "Ge", "Ge", "Ge", "Ge", "Ge", "Ge", "Ge", "Ge", "Ge", "Ag", "Sn", "Sn", "Ag", "Sn", "Ag", "Ag", "Sn", "Ag", "Ag", "Ag", "Sn", "Sn", "Ag", "Ag", "Ag", "Ag", "Ag", "Ag", "Ag", "Ag", "Sn", "Sn", "Ag", "Ag", "Ag", "Ag", "Sn", "Sn", "Ag", "Ag", "Ag", "Ag", "Ag", "Ag", "Ag", "Ag", "Sn", "Sn", "Ag", "Ag", "Ag", "Ag"], "cartesian_positions_angstrom": [[7.392, 0.844, -16.693], [3.553, 7.101, -15.898], [0.918, 10.723, -15.765], [4.859, 4.012, -15.779], [4.535, 1.126, -15.8], [0.559, 7.478, -15.485], [1.953, 4.862, -15.123], [6.214, 11.168, -14.534], [5.901, 8.151, -14.541], [1.786, 1.9, -14.996], [6.886, 5.253, -14.215], [2.309, 9.188, -13.989], [6.86, 2.067, -14.113], [0.752, 11.967, -13.281], [3.702, 11.977, -13.304], [3.84, 4.04, -13.133], [8.022, 8.232, -12.767], [4.2, 8.038, -12.675], [0.818, 3.691, -12.838], [8.085, 5.862, -11.474], [3.971, 1.938, -11.5], [7.98, 1.617, -11.445], [4.041, 6.013, -11.366], [4.006, 10.094, -11.373], [8.03, 10.499, -11.293], [1.982, 1.98, -10.02], [2.019, 6.024, -9.963], [5.973, 1.942, -10.029], [6.091, 5.974, -10.007], [2.014, 10.092, -9.908], [6.011, 10.14, -9.92], [2.007, 3.995, -8.571], [6.037, 3.97, -8.585], [6.057, 8.028, -8.594], [2.003, 8.04, -8.538], [2.036, 0.04, -8.486], [5.978, 0.049, -8.46], [4.024, 4.002, -7.146], [4.04, 8.029, -7.143], [8.032, 4.001, -7.132], [8.028, 8.035, -7.11], [8.029, 0.02, -7.099], [4.001, 0.02, -7.037], [4.013, 2.035, -5.664], [4.018, 6.016, -5.707], [4.016, 10.02, -5.676], [0.002, 2.017, -5.677], [-0.002, 6.014, -5.695], [-0.001, 10.044, -5.683], [6.02, 10.033, -4.257], [6.02, 2.007, -4.257], [6.02, 6.02, -4.257], [2.007, 10.033, -4.257], [2.007, 2.007, -4.257], [2.007, 6.02, -4.257], [6.02, 12.04, -2.838], [6.02, 4.013, -2.838], [6.02, 8.027, -2.838], [2.007, 12.04, -2.838], [2.007, 4.013, -2.838], [2.007, 8.027, -2.838], [0.0, 8.027, -1.419], [0.0, 0.0, -1.419], [0.0, 4.013, -1.419], [4.013, 8.027, -1.419], [4.013, 0.0, -1.419], [4.013, 4.013, -1.419], [0.0, 10.033, 0.0], [0.0, 2.007, 0.0], [0.0, 6.02, 0.0], [4.013, 10.033, 0.0], [4.013, 2.007, 0.0], [4.013, 6.02, 0.0], [2.007, 6.02, 1.419], [2.007, 10.033, 1.419], [2.007, 2.007, 1.419], [6.02, 6.02, 1.419], [6.02, 10.033, 1.419], [6.02, 2.007, 1.419], [2.007, 8.027, 2.838], [2.007, 12.04, 2.838], [2.007, 4.013, 2.838], [6.02, 8.027, 2.838], [6.02, 12.04, 2.838], [6.02, 4.013, 2.838], [4.013, 4.013, 4.257], [4.013, 8.027, 4.257], [4.013, 0.0, 4.257], [8.027, 4.013, 4.257], [8.027, 8.027, 4.257], [8.027, 0.0, 4.257], [4.008, 6.013, 5.669], [4.009, 10.05, 5.685], [4.014, 1.996, 5.715], [8.026, 6.009, 5.662], [8.024, 10.052, 5.674], [8.014, 1.996, 5.704], [6.021, 6.003, 7.073], [1.996, 5.981, 7.082], [1.993, 10.058, 7.103], [6.025, 10.099, 7.101], [1.991, 1.968, 7.144], [6.021, 1.988, 7.174], [6.052, 8.049, 8.413], [1.991, 8.014, 8.441], [6.002, 4.031, 8.556], [1.975, 3.987, 8.542], [1.988, 12.017, 8.626], [6.024, 12.033, 8.669], [4.04, 8.031, 9.756], [-0.008, 8.048, 9.863], [3.976, 3.984, 9.968], [8.005, 4.031, 9.996], [3.978, 12.004, 10.101], [0.02, 12.008, 10.156], [3.979, 6.096, 11.218], [8.017, 6.107, 11.354], [4.024, 9.859, 11.362], [7.965, 2.077, 11.512], [3.98, 2.031, 11.505], [0.083, 9.881, 11.514], [2.044, 6.747, 12.616], [5.936, 6.088, 12.679], [6.015, 9.461, 12.771], [1.962, 2.526, 12.865], [5.969, 2.034, 12.993], [2.139, 9.378, 12.918], [5.316, 4.138, 14.349], [5.736, 11.651, 14.283], [2.306, 4.811, 14.501], [5.556, 7.66, 14.604], [1.699, 1.052, 15.029], [3.083, 10.663, 15.16], [2.682, 7.878, 15.186], [7.552, 5.134, 15.733], [6.96, 2.002, 15.716], [7.976, 11.245, 16.142], [4.326, 5.816, 16.46], [-0.158, 8.407, 16.041], [3.985, 2.57, 16.434], [5.162, 11.847, 16.949], [1.524, 6.342, 17.38], [4.837, 8.918, 16.95], [1.145, 3.068, 17.209], [6.596, 6.785, 18.13], [2.349, 0.25, 17.758], [1.974, 9.402, 17.661], [6.154, 3.803, 17.958], [7.498, 0.946, 18.524], [3.696, 7.169, 19.01], [3.3, 4.253, 18.769], [7.135, 9.878, 18.532], [4.592, 1.598, 19.157], [0.745, 7.815, 19.823], [4.18, 10.54, 19.301], [0.353, 4.777, 19.585], [1.736, 2.078, 19.956], [5.84, 8.244, 20.558], [1.326, 10.98, 20.112], [5.495, 5.27, 20.459], [3.045, 8.855, 21.373], [6.762, 2.629, 20.821], [2.507, 5.862, 21.308], [6.388, -0.417, 20.824], [7.942, 9.405, 22.074], [3.884, 3.153, 21.581], [3.599, 0.275, 21.509], [7.594, 6.336, 22.088], [5.125, 10.181, 22.95], [0.932, 3.711, 22.482]]}, "structure_relaxed_in_r2scan": {"lattice_angstrom": [[8.027, 0.0, 0.0], [0.0, 12.04, 0.0], [1.213, -0.022, 39.103]], "species": ["Sn", "Sn", "Ag", "Ag", "Ag", "Ag", "Ag", "Ag", "Ag", "Ag", "Sn", "Ag", "Ag", "Ag", "Sn", "Sn", "Sn", "Ge", "Ag", "Ge", "Ge", "Ge", "Ge", "Ge", "Ge", "Ge", "Ge", "Ge", "Ge", "Ge", "Ge", "Ge", "Ge", "Ge", "Ge", "Ge", "Ge", "Ge", "Ge", "Ge", "Ge", "Ge", "Ge", "Ge", "Ge", "Ge", "Ge", "Ge", "Ge", "Ge", "Ge", "Ge", "Ge", "Ge", "Ge", "Ge", "Ge", "Ge", "Ge", "Ge", "Ge", "Ge", "Ge", "Ge", "Ge", "Ge", "Ge", "Ge", "Ge", "Ge", "Ge", "Ge", "Ge", "Ge", "Ge", "Ge", "Ge", "Ge", "Ge", "Ge", "Ge", "Ge", "Ge", "Ge", "Ge", "Ge", "Ge", "Ge", "Ge", "Ge", "Ge", "Ge", "Ge", "Ge", "Ge", "Ge", "Ge", "Ge", "Ge", "Ge", "Ge", "Ge", "Ge", "Ge", "Ge", "Ge", "Ge", "Ge", "Ge", "Ge", "Ge", "Ge", "Ge", "Ge", "Ge", "Ge", "Ge", "Ge", "Ge", "Ge", "Ge", "Ge", "Ge", "Ge", "Ge", "Ge", "Ge", "Ag", "Sn", "Sn", "Ag", "Sn", "Ag", "Ag", "Sn", "Ag", "Ag", "Ag", "Sn", "Sn", "Ag", "Ag", "Ag", "Ag", "Ag", "Ag", "Ag", "Ag", "Sn", "Sn", "Ag", "Ag", "Ag", "Ag", "Sn", "Sn", "Ag", "Ag", "Ag", "Ag", "Ag", "Ag", "Ag", "Ag", "Sn", "Sn", "Ag", "Ag", "Ag", "Ag"], "cartesian_positions_angstrom": [[7.389, 0.863, -16.701], [3.52, 7.163, -15.935], [0.973, 10.794, -15.749], [4.85, 4.0, -15.808], [4.501, 1.112, -15.843], [0.564, 7.504, -15.515], [1.972, 4.842, -15.131], [6.178, 11.203, -14.553], [5.9, 8.141, -14.528], [1.774, 1.867, -14.993], [6.826, 5.261, -14.184], [2.337, 9.165, -14.017], [6.869, 2.055, -14.124], [0.719, 11.985, -13.238], [3.67, 11.975, -13.308], [3.812, 4.038, -13.121], [8.042, 8.218, -12.773], [4.228, 8.029, -12.642], [0.813, 3.712, -12.846], [8.082, 5.876, -11.44], [3.967, 1.919, -11.5], [7.951, 1.677, -11.446], [4.045, 5.995, -11.36], [4.026, 10.102, -11.379], [8.046, 10.457, -11.284], [1.972, 1.968, -10.019], [2.027, 6.008, -9.946], [5.956, 1.939, -10.013], [6.082, 5.968, -9.986], [2.029, 10.071, -9.914], [6.025, 10.124, -9.922], [1.998, 3.978, -8.562], [6.034, 3.964, -8.565], [6.054, 8.024, -8.589], [2.001, 8.031, -8.532], [2.035, 0.022, -8.494], [5.98, 0.033, -8.459], [4.017, 3.99, -7.138], [4.038, 8.024, -7.139], [8.028, 3.995, -7.118], [8.025, 8.033, -7.109], [8.03, 0.015, -7.102], [4.0, 0.015, -7.038], [4.012, 2.026, -5.661], [4.017, 6.012, -5.706], [4.015, 10.016, -5.678], [0.003, 2.008, -5.674], [-0.003, 6.013, -5.693], [-0.001, 10.041, -5.684], [6.02, 10.033, -4.257], [6.02, 2.007, -4.257], [6.02, 6.02, -4.257], [2.007, 10.033, -4.257], [2.007, 2.007, -4.257], [2.007, 6.02, -4.257], [6.02, 12.04, -2.838], [6.02, 4.013, -2.838], [6.02, 8.027, -2.838], [2.007, 12.04, -2.838], [2.007, 4.013, -2.838], [2.007, 8.027, -2.838], [0.0, 8.027, -1.419], [0.0, 0.0, -1.419], [0.0, 4.013, -1.419], [4.013, 8.027, -1.419], [4.013, 0.0, -1.419], [4.013, 4.013, -1.419], [0.0, 10.033, 0.0], [0.0, 2.007, 0.0], [0.0, 6.02, 0.0], [4.013, 10.033, 0.0], [4.013, 2.007, 0.0], [4.013, 6.02, 0.0], [2.007, 6.02, 1.419], [2.007, 10.033, 1.419], [2.007, 2.007, 1.419], [6.02, 6.02, 1.419], [6.02, 10.033, 1.419], [6.02, 2.007, 1.419], [2.007, 8.027, 2.838], [2.007, 12.04, 2.838], [2.007, 4.013, 2.838], [6.02, 8.027, 2.838], [6.02, 12.04, 2.838], [6.02, 4.013, 2.838], [4.013, 4.013, 4.257], [4.013, 8.027, 4.257], [4.013, 0.0, 4.257], [8.027, 4.013, 4.257], [8.027, 8.027, 4.257], [8.027, 0.0, 4.257], [4.008, 6.012, 5.668], [4.011, 10.049, 5.682], [4.016, 1.996, 5.709], [8.027, 6.007, 5.659], [8.027, 10.051, 5.671], [8.015, 1.997, 5.697], [6.025, 6.006, 7.067], [1.997, 5.989, 7.079], [1.998, 10.051, 7.101], [6.026, 10.096, 7.095], [1.991, 1.968, 7.129], [6.024, 1.988, 7.165], [6.056, 8.048, 8.407], [1.996, 8.01, 8.45], [6.007, 4.035, 8.54], [1.978, 3.987, 8.52], [1.99, 12.017, 8.6], [6.03, 12.032, 8.654], [4.053, 8.04, 9.759], [-0.009, 8.05, 9.858], [3.979, 3.986, 9.941], [8.012, 4.022, 9.969], [3.982, 12.007, 10.064], [0.027, 12.007, 10.125], [3.989, 6.084, 11.215], [8.028, 6.092, 11.332], [4.023, 9.885, 11.344], [7.979, 2.067, 11.479], [3.992, 2.03, 11.465], [0.096, 9.895, 11.489], [2.045, 6.774, 12.577], [5.965, 6.044, 12.662], [6.024, 9.525, 12.743], [1.974, 2.501, 12.839], [5.975, 2.058, 12.949], [2.142, 9.378, 12.895], [5.355, 4.163, 14.358], [5.756, 11.684, 14.283], [2.263, 4.809, 14.412], [5.516, 7.684, 14.525], [1.8, 1.048, 15.036], [3.099, 10.644, 15.2], [2.652, 7.886, 15.168], [7.625, 5.134, 15.799], [6.966, 1.996, 15.702], [8.019, 11.241, 16.101], [4.302, 5.857, 16.444], [-0.197, 8.361, 16.012], [3.927, 2.685, 16.45], [5.149, 11.851, 16.935], [1.541, 6.439, 17.469], [4.813, 8.88, 16.917], [1.112, 3.036, 17.285], [6.608, 6.82, 18.183], [2.32, 0.216, 17.802], [1.936, 9.389, 17.673], [6.158, 3.829, 17.967], [7.462, 0.929, 18.48], [3.722, 7.157, 19.098], [3.295, 4.267, 18.784], [7.153, 9.86, 18.479], [4.578, 1.628, 19.139], [0.751, 7.844, 19.917], [4.185, 10.516, 19.265], [0.37, 4.782, 19.647], [1.708, 2.057, 19.983], [5.877, 8.283, 20.589], [1.309, 10.974, 20.164], [5.508, 5.25, 20.486], [3.053, 8.886, 21.409], [6.756, 2.601, 20.846], [2.525, 5.846, 21.37], [6.404, -0.43, 20.809], [7.945, 9.414, 22.168], [3.846, 3.134, 21.606], [3.594, 0.269, 21.478], [7.582, 6.336, 22.142], [5.121, 10.181, 22.96], [0.896, 3.719, 22.549]]}}], "notes_on_the_results": {"notes": ["at hole barriers under 0.02 eV the Fermi level is inside r²SCAN's own valence band, whose holes may hold the barrier up"]}, "run_times": ["structure search with the learned potential PET-MAD, 2 runs (170 to 202 atoms): 841 to 1,042 s each on 16 vCPUs (AMD EPYC).", "r²SCAN relaxation in our DFT code (202 atoms): 215 s on 60 vCPUs (AMD EPYC).", "r²SCAN single point in our DFT code (202 atoms): 528 s on 60 vCPUs (AMD EPYC).", "r²SCAN relaxation in our DFT code (170 atoms): 554 s on 16 vCPUs (Intel Xeon).", "r²SCAN single point in our DFT code (170 atoms): 163 s on 60 vCPUs (AMD EPYC)."]}